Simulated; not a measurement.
{"series": "A molecule breaks one of a surface atom's bonds (the etchant: HCl; the proton's relay: H₂O; the surface: α-cristobalite SiO₂(101) with 4.9 single silanols per nm²; the site: 1; the atom's end groups at first: F; the kind of bond: one to the solid; the earlier steps' gas: HF)", "what_changes": "the number of earlier steps on that atom", "about": "These values are gathered from the members' own records, and the series may have further members that aren't given here. A pair of members is compared in the methods that have both. The methods disagree on it if two put it in opposite orders, each by more than any stated margin, and it's otherwise too close to tell if one is within that margin. Signs are counted likewise. A percentage is null where the mean size is within the margin. Agreement between methods doesn't show that they're right.", "quantities": [{"quantity": "the barrier from the lowest earlier minimum on the surface to the saddle, in eV", "methods_and_checks": ["Plane-wave PAW DFT on slabs in VASP 6.6.1, with no zero-point terms. A learned potential proposed the structures, r²SCAN+rVV10 converged them, and any other method is a single point on those. Where 17 saddles from the same search were set against experiments, mostly for small molecules on silicon and metals, r²SCAN+rVV10's energy from the gas was off by 0.38 eV on average (70% of their mean size), and too low in 16. Against seven measured activation energies of eliminations from silanes, halodisilanes and germanes in the gas, r²SCAN+rVV10 with zero-point terms was off by 0.18 eV on average (8%), and missed our mark on the changes between like reactions (0.28 eV off, or about 100% of their mean size). On those molecules ωB97M-V (7%) and CCSD(T) (5%) met our marks. The highest step of one atom's removal didn't predict the measured activation energies of eight whole etches of Si and SiO₂, and missed our mark. Three of those, all by halogens or their atoms, had a stage for which no path to a stable product was found, and the other five were off by 0.8 eV on average (about 80%). These checks, and any counts of repeated searches, are from calculations in our DFT code, another code. The quickest 26 of 28 steps that were searched afresh in both codes had the same sort of outcome, though in one a search found only a part of the path. Their r²SCAN+rVV10 barriers and other energies differed by a mean 0.018 eV (under 2%), and by at most 0.05 eV but for two reaction energies (0.13 and 0.28 eV), whose searches probably found different products. The other 2 weren't compared. RPBE has no dispersion term, so can put a state that dispersion binds, as it does a large adsorbed molecule, far too high. The methods' agreement is therefore also counted without it. A value “on a cluster” is a hybrid's on the slab, corrected to the named method on a cluster that is cut from it, and so isn't independent of that hybrid's."], "members": [{"member": "0, (*O)₃SiF, bond to *O (a back bond)", "note": "Its own record lists a doubt. In its adsorbed complex a proton is shared or has passed to a base.", "r²SCAN+rVV10": 1.87, "CCSD(T) on a cluster": 2.01, "HSE06-D3(BJ)": 1.95, "rev-vdW-DF2": 1.84, "RPBE": 2.05, "ωB97M-V on a cluster": 1.96}, {"member": "2, (*O)SiF₃, bond to *O (a back bond)", "note": "Its own record lists a doubt. Its path starts with one bond already parted, for which no saddle was located. Its saddle is very loose, or another motion's. In its adsorbed complex a proton is shared or has passed to a base. Its path starts after some of the surface's atoms have changed their bonds, whose barrier wasn't calculated.", "r²SCAN+rVV10": 1.17, "CCSD(T) on a cluster": 1.18, "HSE06-D3(BJ)": 1.15, "rev-vdW-DF2": 1.13, "RPBE": 1.4, "ωB97M-V on a cluster": 1.08}], "agreement": {"margin": 0.03, "all methods but CCSD(T) on a cluster and RPBE and ωB97M-V on a cluster": {"on_each_member's_sign": {"agree": 2, "disagree": 0}, "on_each_pair's_order": {"agree": 1, "disagree": 0}}, "all methods": {"on_each_member's_sign": {"agree": 2, "disagree": 0}, "on_each_pair's_order": {"agree": 1, "disagree": 0}}, "HSE06-D3(BJ) against r²SCAN+rVV10": {"on_each_member's_sign": {"agree": 2, "disagree": 0}, "on_each_pair's_order": {"agree": 1, "disagree": 0}, "mean_difference": 0.03, "mean_absolute_difference_as_percent_of_the_mean_size": 3.3, "mean_absolute_difference_in_changes_between_members_as_percent_of_their_mean_size": 14.3}, "rev-vdW-DF2 against r²SCAN+rVV10": {"on_each_member's_sign": {"agree": 2, "disagree": 0}, "on_each_pair's_order": {"agree": 1, "disagree": 0}, "mean_difference": -0.035, "mean_absolute_difference_as_percent_of_the_mean_size": 2.3, "mean_absolute_difference_in_changes_between_members_as_percent_of_their_mean_size": 1.4}, "CCSD(T) on a cluster against r²SCAN+rVV10": {"on_each_member's_sign": {"agree": 2, "disagree": 0}, "on_each_pair's_order": {"agree": 1, "disagree": 0}, "mean_difference": 0.075, "mean_absolute_difference_as_percent_of_the_mean_size": 4.9, "mean_absolute_difference_in_changes_between_members_as_percent_of_their_mean_size": 18.6}, "RPBE against r²SCAN+rVV10": {"on_each_member's_sign": {"agree": 2, "disagree": 0}, "on_each_pair's_order": {"agree": 1, "disagree": 0}, "mean_difference": 0.205, "mean_absolute_difference_as_percent_of_the_mean_size": 13.5, "mean_absolute_difference_in_changes_between_members_as_percent_of_their_mean_size": 7.1}, "ωB97M-V on a cluster against r²SCAN+rVV10": {"on_each_member's_sign": {"agree": 2, "disagree": 0}, "on_each_pair's_order": {"agree": 1, "disagree": 0}, "mean_difference": 0.0, "mean_absolute_difference_as_percent_of_the_mean_size": 5.9, "mean_absolute_difference_in_changes_between_members_as_percent_of_their_mean_size": 25.7}}}, {"quantity": "the largest rise on the whole way from the reactants to the products, any desorption included, in eV", "methods_and_checks": ["Plane-wave PAW DFT on slabs in VASP 6.6.1, with no zero-point terms. A learned potential proposed the structures, r²SCAN+rVV10 converged them, and any other method is a single point on those. Where 17 saddles from the same search were set against experiments, mostly for small molecules on silicon and metals, r²SCAN+rVV10's energy from the gas was off by 0.38 eV on average (70% of their mean size), and too low in 16. Against seven measured activation energies of eliminations from silanes, halodisilanes and germanes in the gas, r²SCAN+rVV10 with zero-point terms was off by 0.18 eV on average (8%), and missed our mark on the changes between like reactions (0.28 eV off, or about 100% of their mean size). On those molecules ωB97M-V (7%) and CCSD(T) (5%) met our marks. The highest step of one atom's removal didn't predict the measured activation energies of eight whole etches of Si and SiO₂, and missed our mark. Three of those, all by halogens or their atoms, had a stage for which no path to a stable product was found, and the other five were off by 0.8 eV on average (about 80%). These checks, and any counts of repeated searches, are from calculations in our DFT code, another code. The quickest 26 of 28 steps that were searched afresh in both codes had the same sort of outcome, though in one a search found only a part of the path. Their r²SCAN+rVV10 barriers and other energies differed by a mean 0.018 eV (under 2%), and by at most 0.05 eV but for two reaction energies (0.13 and 0.28 eV), whose searches probably found different products. The other 2 weren't compared. RPBE has no dispersion term, so can put a state that dispersion binds, as it does a large adsorbed molecule, far too high. The methods' agreement is therefore also counted without it. A value “on a cluster” is a hybrid's on the slab, corrected to the named method on a cluster that is cut from it, and so isn't independent of that hybrid's."], "members": [{"member": "0, (*O)₃SiF, bond to *O (a back bond)", "note": "Its own record lists a doubt. In its adsorbed complex a proton is shared or has passed to a base. It includes the relay's own desorption. In r²SCAN+rVV10 its surface after the step lies 0.73 eV above the lowest product found, so a better way to the gas may need up to that much less.", "r²SCAN+rVV10": 2.21, "CCSD(T) on a cluster": 2.05, "HSE06-D3(BJ)": 2.16, "rev-vdW-DF2": 2.15, "RPBE": 2.05, "ωB97M-V on a cluster": 2.12}, {"member": "2, (*O)SiF₃, bond to *O (a back bond)", "note": "Its own record lists a doubt. Its path starts with one bond already parted, for which no saddle was located. In its adsorbed complex a proton is shared or has passed to a base. Its path starts after some of the surface's atoms have changed their bonds, whose barrier wasn't calculated. It includes the relay's own desorption.", "r²SCAN+rVV10": 1.78, "CCSD(T) on a cluster": 1.54, "HSE06-D3(BJ)": 1.64, "rev-vdW-DF2": 1.57, "RPBE": 1.4, "ωB97M-V on a cluster": 1.62}], "agreement": {"margin": 0.03, "all methods but CCSD(T) on a cluster and RPBE and ωB97M-V on a cluster": {"on_each_member's_sign": {"agree": 2, "disagree": 0}, "on_each_pair's_order": {"agree": 1, "disagree": 0}}, "all methods": {"on_each_member's_sign": {"agree": 2, "disagree": 0}, "on_each_pair's_order": {"agree": 1, "disagree": 0}}, "HSE06-D3(BJ) against r²SCAN+rVV10": {"on_each_member's_sign": {"agree": 2, "disagree": 0}, "on_each_pair's_order": {"agree": 1, "disagree": 0}, "mean_difference": -0.095, "mean_absolute_difference_as_percent_of_the_mean_size": 4.8, "mean_absolute_difference_in_changes_between_members_as_percent_of_their_mean_size": 20.9}, "rev-vdW-DF2 against r²SCAN+rVV10": {"on_each_member's_sign": {"agree": 2, "disagree": 0}, "on_each_pair's_order": {"agree": 1, "disagree": 0}, "mean_difference": -0.135, "mean_absolute_difference_as_percent_of_the_mean_size": 6.8, "mean_absolute_difference_in_changes_between_members_as_percent_of_their_mean_size": 34.9}, "CCSD(T) on a cluster against r²SCAN+rVV10": {"on_each_member's_sign": {"agree": 2, "disagree": 0}, "on_each_pair's_order": {"agree": 1, "disagree": 0}, "mean_difference": -0.2, "mean_absolute_difference_as_percent_of_the_mean_size": 10.0, "mean_absolute_difference_in_changes_between_members_as_percent_of_their_mean_size": 18.6}, "RPBE against r²SCAN+rVV10": {"on_each_member's_sign": {"agree": 2, "disagree": 0}, "on_each_pair's_order": {"agree": 1, "disagree": 0}, "mean_difference": -0.27, "mean_absolute_difference_as_percent_of_the_mean_size": 13.5, "mean_absolute_difference_in_changes_between_members_as_percent_of_their_mean_size": 51.2}, "ωB97M-V on a cluster against r²SCAN+rVV10": {"on_each_member's_sign": {"agree": 2, "disagree": 0}, "on_each_pair's_order": {"agree": 1, "disagree": 0}, "mean_difference": -0.125, "mean_absolute_difference_as_percent_of_the_mean_size": 6.3, "mean_absolute_difference_in_changes_between_members_as_percent_of_their_mean_size": 16.3}}}, {"quantity": "the saddle's energy from the gas, in eV", "methods_and_checks": ["Plane-wave PAW DFT on slabs in VASP 6.6.1, with no zero-point terms. A learned potential proposed the structures, r²SCAN+rVV10 converged them, and any other method is a single point on those. Where 17 saddles from the same search were set against experiments, mostly for small molecules on silicon and metals, r²SCAN+rVV10's energy from the gas was off by 0.38 eV on average (70% of their mean size), and too low in 16. Against seven measured activation energies of eliminations from silanes, halodisilanes and germanes in the gas, r²SCAN+rVV10 with zero-point terms was off by 0.18 eV on average (8%), and missed our mark on the changes between like reactions (0.28 eV off, or about 100% of their mean size). On those molecules ωB97M-V (7%) and CCSD(T) (5%) met our marks. The highest step of one atom's removal didn't predict the measured activation energies of eight whole etches of Si and SiO₂, and missed our mark. Three of those, all by halogens or their atoms, had a stage for which no path to a stable product was found, and the other five were off by 0.8 eV on average (about 80%). These checks, and any counts of repeated searches, are from calculations in our DFT code, another code. The quickest 26 of 28 steps that were searched afresh in both codes had the same sort of outcome, though in one a search found only a part of the path. Their r²SCAN+rVV10 barriers and other energies differed by a mean 0.018 eV (under 2%), and by at most 0.05 eV but for two reaction energies (0.13 and 0.28 eV), whose searches probably found different products. The other 2 weren't compared. RPBE has no dispersion term, so can put a state that dispersion binds, as it does a large adsorbed molecule, far too high. The methods' agreement is therefore also counted without it. A value “on a cluster” is a hybrid's on the slab, corrected to the named method on a cluster that is cut from it, and so isn't independent of that hybrid's."], "members": [{"member": "0, (*O)₃SiF, bond to *O (a back bond)", "note": "Its own record lists a doubt. In its adsorbed complex a proton is shared or has passed to a base.", "r²SCAN+rVV10": 0.46, "CCSD(T) on a cluster": 0.91, "HSE06-D3(BJ)": 0.61, "rev-vdW-DF2": 0.55, "RPBE": 1.62, "ωB97M-V on a cluster": 0.69}, {"member": "2, (*O)SiF₃, bond to *O (a back bond)", "note": "Its own record lists a doubt. Its path starts with one bond already parted, for which no saddle was located. Its saddle is very loose, or another motion's. In its adsorbed complex a proton is shared or has passed to a base. Its path starts after some of the surface's atoms have changed their bonds, whose barrier wasn't calculated.", "r²SCAN+rVV10": -0.09, "CCSD(T) on a cluster": 0.29, "HSE06-D3(BJ)": 0.03, "rev-vdW-DF2": 0.0, "RPBE": 1.15, "ωB97M-V on a cluster": 0.05}], "agreement": {"margin": 0.03, "all methods but CCSD(T) on a cluster and RPBE and ωB97M-V on a cluster": {"on_each_member's_sign": {"agree": 1, "disagree": 0, "too_close_to_tell": 1}, "on_each_pair's_order": {"agree": 1, "disagree": 0}}, "all methods": {"on_each_member's_sign": {"agree": 1, "disagree": 1}, "on_each_pair's_order": {"agree": 1, "disagree": 0}}, "HSE06-D3(BJ) against r²SCAN+rVV10": {"on_each_member's_sign": {"agree": 1, "disagree": 0, "too_close_to_tell": 1}, "on_each_pair's_order": {"agree": 1, "disagree": 0}, "mean_difference": 0.135, "mean_absolute_difference_as_percent_of_the_mean_size": 49.1, "mean_absolute_difference_in_changes_between_members_as_percent_of_their_mean_size": 5.5}, "rev-vdW-DF2 against r²SCAN+rVV10": {"on_each_member's_sign": {"agree": 1, "disagree": 0, "too_close_to_tell": 1}, "on_each_pair's_order": {"agree": 1, "disagree": 0}, "mean_difference": 0.09, "mean_absolute_difference_as_percent_of_the_mean_size": 32.7, "mean_absolute_difference_in_changes_between_members_as_percent_of_their_mean_size": 0.0}, "CCSD(T) on a cluster against r²SCAN+rVV10": {"on_each_member's_sign": {"agree": 1, "disagree": 1}, "on_each_pair's_order": {"agree": 1, "disagree": 0}, "mean_difference": 0.415, "mean_absolute_difference_as_percent_of_the_mean_size": 150.9, "mean_absolute_difference_in_changes_between_members_as_percent_of_their_mean_size": 12.7}, "RPBE against r²SCAN+rVV10": {"on_each_member's_sign": {"agree": 1, "disagree": 1}, "on_each_pair's_order": {"agree": 1, "disagree": 0}, "mean_difference": 1.2, "mean_absolute_difference_as_percent_of_the_mean_size": 436.4, "mean_absolute_difference_in_changes_between_members_as_percent_of_their_mean_size": 14.5}, "ωB97M-V on a cluster against r²SCAN+rVV10": {"on_each_member's_sign": {"agree": 1, "disagree": 1}, "on_each_pair's_order": {"agree": 1, "disagree": 0}, "mean_difference": 0.185, "mean_absolute_difference_as_percent_of_the_mean_size": 67.3, "mean_absolute_difference_in_changes_between_members_as_percent_of_their_mean_size": 16.4}}}, {"quantity": "the adsorption energy, in eV", "methods_and_checks": ["Plane-wave PAW DFT on slabs in VASP 6.6.1, with no zero-point terms. A learned potential proposed the structures, r²SCAN+rVV10 converged them, and any other method is a single point on those. Where 17 saddles from the same search were set against experiments, mostly for small molecules on silicon and metals, r²SCAN+rVV10's energy from the gas was off by 0.38 eV on average (70% of their mean size), and too low in 16. Against seven measured activation energies of eliminations from silanes, halodisilanes and germanes in the gas, r²SCAN+rVV10 with zero-point terms was off by 0.18 eV on average (8%), and missed our mark on the changes between like reactions (0.28 eV off, or about 100% of their mean size). On those molecules ωB97M-V (7%) and CCSD(T) (5%) met our marks. The highest step of one atom's removal didn't predict the measured activation energies of eight whole etches of Si and SiO₂, and missed our mark. Three of those, all by halogens or their atoms, had a stage for which no path to a stable product was found, and the other five were off by 0.8 eV on average (about 80%). These checks, and any counts of repeated searches, are from calculations in our DFT code, another code. The quickest 26 of 28 steps that were searched afresh in both codes had the same sort of outcome, though in one a search found only a part of the path. Their r²SCAN+rVV10 barriers and other energies differed by a mean 0.018 eV (under 2%), and by at most 0.05 eV but for two reaction energies (0.13 and 0.28 eV), whose searches probably found different products. The other 2 weren't compared. RPBE has no dispersion term, so can put a state that dispersion binds, as it does a large adsorbed molecule, far too high. The methods' agreement is therefore also counted without it. A value “on a cluster” is a hybrid's on the slab, corrected to the named method on a cluster that is cut from it, and so isn't independent of that hybrid's."], "members": [{"member": "0, (*O)₃SiF, bond to *O (a back bond)", "note": "Its own record lists a doubt. In its adsorbed complex a proton is shared or has passed to a base.", "r²SCAN+rVV10": -1.41, "CCSD(T) on a cluster": -1.11, "HSE06-D3(BJ)": -1.34, "rev-vdW-DF2": -1.29, "RPBE": -0.44, "ωB97M-V on a cluster": -1.27}, {"member": "2, (*O)SiF₃, bond to *O (a back bond)", "note": "Its own record lists a doubt. Its path starts with one bond already parted, for which no saddle was located. In its adsorbed complex a proton is shared or has passed to a base. Its path starts after some of the surface's atoms have changed their bonds, whose barrier wasn't calculated.", "r²SCAN+rVV10": -1.26, "CCSD(T) on a cluster": -0.9, "HSE06-D3(BJ)": -1.11, "rev-vdW-DF2": -1.12, "RPBE": -0.25, "ωB97M-V on a cluster": -1.03}], "agreement": {"margin": 0.03, "all methods but CCSD(T) on a cluster and RPBE and ωB97M-V on a cluster": {"on_each_member's_sign": {"agree": 2, "disagree": 0}, "on_each_pair's_order": {"agree": 1, "disagree": 0}}, "all methods": {"on_each_member's_sign": {"agree": 2, "disagree": 0}, "on_each_pair's_order": {"agree": 1, "disagree": 0}}, "HSE06-D3(BJ) against r²SCAN+rVV10": {"on_each_member's_sign": {"agree": 2, "disagree": 0}, "on_each_pair's_order": {"agree": 1, "disagree": 0}, "mean_difference": 0.11, "mean_absolute_difference_as_percent_of_the_mean_size": 8.2, "mean_absolute_difference_in_changes_between_members_as_percent_of_their_mean_size": 53.3}, "rev-vdW-DF2 against r²SCAN+rVV10": {"on_each_member's_sign": {"agree": 2, "disagree": 0}, "on_each_pair's_order": {"agree": 1, "disagree": 0}, "mean_difference": 0.13, "mean_absolute_difference_as_percent_of_the_mean_size": 9.7, "mean_absolute_difference_in_changes_between_members_as_percent_of_their_mean_size": 13.3}, "CCSD(T) on a cluster against r²SCAN+rVV10": {"on_each_member's_sign": {"agree": 2, "disagree": 0}, "on_each_pair's_order": {"agree": 1, "disagree": 0}, "mean_difference": 0.33, "mean_absolute_difference_as_percent_of_the_mean_size": 24.7, "mean_absolute_difference_in_changes_between_members_as_percent_of_their_mean_size": 40.0}, "RPBE against r²SCAN+rVV10": {"on_each_member's_sign": {"agree": 2, "disagree": 0}, "on_each_pair's_order": {"agree": 1, "disagree": 0}, "mean_difference": 0.99, "mean_absolute_difference_as_percent_of_the_mean_size": 74.2, "mean_absolute_difference_in_changes_between_members_as_percent_of_their_mean_size": 26.7}, "ωB97M-V on a cluster against r²SCAN+rVV10": {"on_each_member's_sign": {"agree": 2, "disagree": 0}, "on_each_pair's_order": {"agree": 1, "disagree": 0}, "mean_difference": 0.185, "mean_absolute_difference_as_percent_of_the_mean_size": 13.9, "mean_absolute_difference_in_changes_between_members_as_percent_of_their_mean_size": 60.0}}}, {"quantity": "the reaction energy, in eV", "methods_and_checks": ["Plane-wave PAW DFT on slabs in VASP 6.6.1, with no zero-point terms. A learned potential proposed the structures, r²SCAN+rVV10 converged them, and any other method is a single point on those. Where 17 saddles from the same search were set against experiments, mostly for small molecules on silicon and metals, r²SCAN+rVV10's energy from the gas was off by 0.38 eV on average (70% of their mean size), and too low in 16. Against seven measured activation energies of eliminations from silanes, halodisilanes and germanes in the gas, r²SCAN+rVV10 with zero-point terms was off by 0.18 eV on average (8%), and missed our mark on the changes between like reactions (0.28 eV off, or about 100% of their mean size). On those molecules ωB97M-V (7%) and CCSD(T) (5%) met our marks. The highest step of one atom's removal didn't predict the measured activation energies of eight whole etches of Si and SiO₂, and missed our mark. Three of those, all by halogens or their atoms, had a stage for which no path to a stable product was found, and the other five were off by 0.8 eV on average (about 80%). These checks, and any counts of repeated searches, are from calculations in our DFT code, another code. The quickest 26 of 28 steps that were searched afresh in both codes had the same sort of outcome, though in one a search found only a part of the path. Their r²SCAN+rVV10 barriers and other energies differed by a mean 0.018 eV (under 2%), and by at most 0.05 eV but for two reaction energies (0.13 and 0.28 eV), whose searches probably found different products. The other 2 weren't compared. RPBE has no dispersion term, so can put a state that dispersion binds, as it does a large adsorbed molecule, far too high. The methods' agreement is therefore also counted without it. A value “on a cluster” is a hybrid's on the slab, corrected to the named method on a cluster that is cut from it, and so isn't independent of that hybrid's."], "members": [{"member": "0, (*O)₃SiF, bond to *O (a back bond)", "note": "Its own record lists a doubt. In its adsorbed complex a proton is shared or has passed to a base. It's to the lowest product found, which is at another bond or site than the path. The path's own is +0.81 eV in r²SCAN+rVV10.", "r²SCAN+rVV10": 0.08, "HSE06-D3(BJ)": 0.12, "rev-vdW-DF2": 0.11, "RPBE": 0.49}, {"member": "2, (*O)SiF₃, bond to *O (a back bond)", "note": "Its own record lists a doubt. In its adsorbed complex a proton is shared or has passed to a base. Its path starts after some of the surface's atoms have changed their bonds, whose barrier wasn't calculated. It's to the lowest product found. The path's own is +0.51 eV in r²SCAN+rVV10.", "r²SCAN+rVV10": 0.36, "HSE06-D3(BJ)": 0.38, "rev-vdW-DF2": 0.3, "RPBE": -0.05}], "agreement": {"margin": 0.03, "all methods but RPBE": {"on_each_member's_sign": {"agree": 2, "disagree": 0}, "on_each_pair's_order": {"agree": 1, "disagree": 0}}, "all methods": {"on_each_member's_sign": {"agree": 1, "disagree": 1}, "on_each_pair's_order": {"agree": 0, "disagree": 1}}, "HSE06-D3(BJ) against r²SCAN+rVV10": {"on_each_member's_sign": {"agree": 2, "disagree": 0}, "on_each_pair's_order": {"agree": 1, "disagree": 0}, "mean_difference": 0.03, "mean_absolute_difference_as_percent_of_the_mean_size": 13.6, "mean_absolute_difference_in_changes_between_members_as_percent_of_their_mean_size": 7.1}, "rev-vdW-DF2 against r²SCAN+rVV10": {"on_each_member's_sign": {"agree": 2, "disagree": 0}, "on_each_pair's_order": {"agree": 1, "disagree": 0}, "mean_difference": -0.015, "mean_absolute_difference_as_percent_of_the_mean_size": 20.5, "mean_absolute_difference_in_changes_between_members_as_percent_of_their_mean_size": 32.1}, "RPBE against r²SCAN+rVV10": {"on_each_member's_sign": {"agree": 1, "disagree": 1}, "on_each_pair's_order": {"agree": 0, "disagree": 1}, "mean_difference": 0.0, "mean_absolute_difference_as_percent_of_the_mean_size": 186.4, "mean_absolute_difference_in_changes_between_members_as_percent_of_their_mean_size": 292.9}}}]}